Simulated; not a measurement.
{"formula": "ZnMnCrS4", "space_group": "Imma", "property": "surface energy and work function", "of": {"face": "(1 0 1)", "termination": "half a plane of Mn, with Zn at 0.74 Å beneath it as cut"}, "method": {"name": "r²SCAN on a slab", "program": "dft", "known_error": "In our r²SCAN tests on four faces of Fe and Ni, work functions were 0.25 to 1.0 eV too low, and Fe's mean surface energy matched measurement; other magnets' are untested."}, "notes": ["The slab was started in the crystal's magnetic order, and no other was tried at the face.", "The surface stress is rough: in our test on one face of a metal, it went from 0.8 to 1.9 N/m with the mesh and the thickness.", "The moments are sizes, for each element's outermost atoms, however deep those lie. Each is within a sphere whose radius is about 0.4 of its atom's shortest bond, so a change in that bond at the face changes the value by that alone.", "The cut leaves half of one plane on each side, and a face that ends in a whole plane can have very different values.", "The cut breaks 6.8 Mn–S (2.43 to 2.48 Å) and 4.6 Zn–S (2.33 Å) bonds per nm², for the two new faces together.", "The slab is bare and stoichiometric. A learned potential (PET-OMat) chose its cut and starting positions, from which r²SCAN relaxed it. A reconstruction may have been missed, and no other thickness was tried.", "The remaining notes are on the crystal's structure and ground state.", "Without a U, r²SCAN can turn an insulating sulfide or selenide with moments into a metal, as r²SCAN did GaV₄S₈ in our tests, though most such metals had no gap in HSE06 either.", "r²SCAN can give a metal moments that are too large, or that the real one lacks, and can choose the wrong order."], "structure": {"cell": {"a": 7.066, "b": 7.106, "c": 10.128}, "sites": [["Zn", "4e", 0, 0.25, 0.6284], ["Mn", "4c", 0.25, 0.25, 0.25], ["Cr", "4a", 0, 0, 0], ["S", "8h", 0, 0.016, 0.2375], ["S", "8i", 0.2312, 0.25, 0.0054]], "relaxed_in": "r²SCAN", "starting_structure": "a calculated one from the Alexandria database", "slab": {"atoms": 56, "thickness_A": 11.6, "surface_cell": {"a": 7.12, "b": 12.32, "gamma": 89.8}}}, "values": {"surface_energy_J_per_m2": 0.63, "work_function_eV": 4.48, "tensile_surface_stress_averaged_over_directions_N_per_m": -0.2, "outer_atoms_move_out_from_slab_middle_A": {"Mn": -0.29}, "moment_within_spheres_of_topmost_atoms_μB": {"Mn": 4.11, "Cr": 2.75}, "their_moment_within_spheres_in_the_crystal_μB": {"Mn": 3.81, "Cr": 2.75}}, "ground_state": {"method": "r²SCAN", "program": "dft", "energy_above_hull_meV_per_atom": 26, "magnetic_order": "ferromagnetic"}, "notes_on_the_results": {"notes": ["Another cut of this face gives 0.74 J/m², as the mean of its two sides."]}, "run_times": {"this_property": ["The learned potential PET-OMat, first guess at the structure, which DFT may not use (14 atoms): 12 s on 4 vCPUs (AMD EPYC).", "The learned potential PET-OMat, screening and relaxations of candidate slabs, 4 runs (at most 96 atoms): from 95 s (1 face) to 7.8 min (12 faces) on 16 vCPUs, summing to 17 min.", "r²SCAN relaxation in a fixed cell, 6 runs (spin-polarised, cell with vacuum): from 1.9 min (28 atoms, 36 k-points, 6 steps) to 7.8 min (56 atoms, 18 k-points, 6 steps) on 16 vCPUs, summing to 23 min.", "r²SCAN single point, 11 runs (spin-polarised): from 56 s (14 atoms, 768 k-points) to 5.2 min (28 atoms, 480 k-points) on 16 vCPUs, summing to 30 min.", "Together these used 19 vCPU-hours.", "These runs were for 6 cuts of its faces together."]}}